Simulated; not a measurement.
{"formula": "BaAg2Ge2", "space_group": "I4/mmm", "property": "electron–phonon coupling and superconductivity", "method": {"name": "Harmonic phonons and their coupling to the electrons by linear response in r²SCAN, without spin–orbit coupling, and then the isotropic Eliashberg equations, with an assumed μ* of 0.13, the conventional value (arXiv:cond-mat/9604124), which we take at the phonons' root mean square energy", "program": "dft", "known_error": "In our tests on 39 superconductors it gave 0.3 to 5.5 times the measured transition temperature, and typically 1.3 times, on 20 its λ was typically 1.5 times the value inferred from experiment, and a few metals that hardly superconduct, or don't, got transitions of up to 12 K."}, "notes": ["The mesh of phonons stands for a supercell 13 Å wide. The electrons' smearing of 0.4 eV, with which the phonons were calculated, can hide a weak charge-density wave. For the sums over the Fermi surface, the phonons and their coupling were interpolated onto a much denser mesh.", "A transition temperature of zero means that none was found down to 0.1 K.", "Our own script gets the gap at 0 K, which is Δ and not 2Δ, from the isotropic transition by Mitrović's fit, the coherence length from that gap, and the penetration depth from λ and the plasma energy, as means over directions for a crystal without defects."], "caution": "Some of these results are doubtful; see the notes after them.", "structure": {"cell": {"a": 4.63, "c": 10.726}, "sites": [["Ba", "2a", 0, 0, 0], ["Ag", "4d", 0, 0.5, 0.25], ["Ge", "4e", 0, 0, 0.3831]], "relaxed_in": "r²SCAN", "starting_structure": "a measured one from the Crystallography Open Database"}, "values": {"electron_phonon_coupling_lambda": 0.39, "lambda_by_the_element_that_moves": {"Ba": 0.06, "Ag": 0.15, "Ge": 0.18}, "three_lowest_branches_share_of_lambda_percent": 31, "most_strongly_coupled_share_of_the_zone_that_gives_half_of_lambda_percent": 46, "superconducting_temperature_K": 0.17, "superconducting_temperature_at_other_mu_star_K": {"0.10": 0.43, "0.16": 0}, "superconducting_temperature_anisotropic_K": 0.19, "superconducting_temperature_by_mcmillans_formula_K": 0.21, "superconducting_temperature_by_allen_and_dynes_formula_K": 0.21, "superconducting_gap_meV": 0.026, "london_penetration_depth_nm": 45, "coherence_length_nm": 4700, "sommerfeld_coefficient_with_phonon_enhancement_mJ_per_K2_per_mol_of_formula_units": 5.7, "states_of_both_spins_at_fermi_level_per_eV_per_atom": 0.35, "plasma_energy_eV": 5.2, "root_mean_square_fermi_speed_1e6_m_per_s": 0.82, "coupling_weighted_logarithmic_mean_phonon_energy_meV": 11, "coupling_weighted_root_mean_square_phonon_energy_meV": 14, "lambda_times_mean_square_phonon_energy_meV2": 76, "phonon_energy_below_which_half_of_lambda_lies_meV": 12, "highest_phonon_energy_meV": 25}, "ground_state": {"method": "r²SCAN", "program": "dft", "energy_above_hull_meV_per_atom": 17, "magnetic_order": "none"}, "notes_on_the_results": {"notes": ["The anisotropic transition temperature is from equations that let the gap vary over the Fermi surface, and follow the density of states away from the Fermi level. At a quarter of that temperature, the middle 90% of the states at the Fermi level have gaps of 0.022 to 0.034 meV, a spread of 43% of their mean. With a transition under 1 K, that spread is unsure, and isn't among the values.", "With an eighth of the points on the mesh for the Fermi surface, λ comes out within 1%, and the transition within 0.1 K. The full mesh's density of states is within 3% of the converged one. The phonons' own mesh wasn't refined. At q = (0.5, 0, 0.5) in the reciprocal axes of the cell that is given, where a distortion would double the primitive cell, the phonons are merely interpolated, so an instability there could be missed."]}, "run_times": {"this_property": ["r²SCAN single point, 2 runs (5 atoms): 3 s (75 k-points) and 10 s (864 k-points) on 4 vCPUs (AMD EPYC).", "r²SCAN relaxation (5 atoms, 400 k-points, 4 steps): 11 s on 4 vCPUs (AMD EPYC).", "r²SCAN relaxation (5 atoms, 864 k-points, 4 steps): 5 s on 16 vCPUs (AMD EPYC).", "r²SCAN DFPT electron–phonon coupling with its ground state, Boltzmann resistivity and Eliashberg equations (5 atoms, 432 k-points, 16-point q-mesh, 8,192-point fine k- and q-mesh): 25 min on 60 vCPUs (Intel Xeon).", "Together these used 25 vCPU-hours."]}}